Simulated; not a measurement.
{"formula": "TcHBrCl6", "space_group": "P1", "property": "orbital make-up of the electronic states", "method": {"name": "r²SCAN+rVV10, with Löwdin's projections of the states", "program": "our DFT code", "known_error": "In our tests on 61 crystals, our DFT code and VASP agreed within 0.05 eV on a centre and 1 point on a share nine times in ten, but another choice of orbitals often changes a share by 10 to 60% of itself, and typically moves a centre by 0.1 eV, or by 0.3 for an early metal's d and 0.7 for a metal's p."}, "notes": ["Our DFT code projects the states on free atoms' orbitals, made orthogonal by Löwdin's method, and our own script averages over energy, so counts and shares are approximate.", "A shell's centre is the mean energy of the middle 80% of its filled states, over all its element's atoms, and its marks are the means around their 10% and 90% points. Its count includes its share of the bonds, so a formally empty shell has one too.", "Energies are from the valence-band top, and states are counted down to −12 eV, or −17 for Br 4p and Cl 3p. A shell may have gaps between its marks, so its centre is a mean and needn't be a level. Weight in a distant band can pull a mark far out, and the centre too.", "The shares of the highest filled and the lowest empty state are means over any states that are degenerate with them. Those within 0.3 eV can differ, since a flatter band nearby can outweigh that state.", "The rest of the states lies in shells that aren't named, such as most elements' outer s, or in no orbital, as between the atoms. Most metals' empty p shells aren't projected on, so their neighbours' counts and shares take in part of that weight.", "These states are calculated without spin–orbit coupling, which would split Br 4p.", "The remaining notes are on the crystal's structure and ground state.", "Without a U, the gap in r²SCAN+rVV10 of a compound with moments on an open d shell can be several times too narrow.", "r²SCAN+rVV10 can choose the wrong magnetic order, or give one to a crystal that really has none."], "caution": "The crystal's structure or ground state is in some doubt; see the notes after the results.", "values": {"filled_shells": {"Tc 4d": {"electrons_per_atom": 5.2, "centre_eV": -2.97, "lower_mark_eV": -4.7, "upper_mark_eV": -0.2}, "H 1s": {"electrons_per_atom": 0.5, "centre_eV": -6.54, "lower_mark_eV": -6.7, "upper_mark_eV": -4.8}, "Br 4p": {"electrons_per_atom": 4.9, "centre_eV": -1.89, "lower_mark_eV": -5.6, "upper_mark_eV": -0.6}, "Cl 3p": {"electrons_per_atom": 5.3, "centre_eV": -2.66, "lower_mark_eV": -5.1, "upper_mark_eV": -0.8}}, "shares_within_0.3_eV_of_the_valence_band_top_percent": {"Cl 3p": 52, "Tc 4d": 38, "Br 4p": 9, "the rest": 1}, "shares_within_0.3_eV_of_the_conduction_band_bottom_percent": {"Tc 4d": 65, "Cl 3p": 24, "Br 4p": 8, "the rest": 3}, "shares_of_the_highest_filled_state_percent": {"Cl 3p": 53, "Tc 4d": 39, "Br 4p": 8, "the rest": 1}, "shares_of_the_lowest_empty_state_percent": {"Tc 4d": 62, "Cl 3p": 24, "Br 4p": 11, "H 1s": 1, "the rest": 3}}, "structure": {"cell": {"a": 6.146, "b": 6.155, "c": 7.194, "alpha": 89.15, "beta": 86.91, "gamma": 59.92}, "sites": [["Tc", "1a", 0, 0, 0], ["H", "1a", 0.5011, 0.0166, 0.0292], ["Br", "1a", 0.8277, 0.3262, 0.504], ["Cl", "1a", 0.0105, 0.7125, 0.802], ["Cl", "1a", 0.2544, 0.7221, 0.2095], ["Cl", "1a", 0.3276, 0.015, 0.8346], ["Cl", "1a", 0.6339, 0.0211, 0.1794], ["Cl", "1a", 0.683, 0.338, 0.8213], ["Cl", "1a", 0.957, 0.3472, 0.1878]], "relaxed_in": "r²SCAN+rVV10", "starting_structure": "a calculated one from the Alexandria database"}, "ground_state": {"method": "r²SCAN+rVV10", "program": "our DFT code", "energy_above_hull_meV_per_atom": 32, "magnetic_order": "antiferromagnetic"}, "notes_on_the_results": {"notes": ["The remaining notes are on the crystal's structure and ground state.", "The crystal's relaxation moved far from the starting structure."]}, "run_times": {"this_property": ["Our DFT code, r²SCAN+rVV10 single point with density of states (18 atoms, 45 k-points, 490-point k-mesh for the density of states, spin-polarised): 3.3 min on 16 vCPUs (Intel Xeon)."]}}